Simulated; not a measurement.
{"step": "Ti(HBr)(NH)Br3* → Ti(NH)Br3* + HBr*", "face": "TiN(100)", "about": "Part of a network of reactions for the thermal atomic layer deposition of TiN on itself. The slab was cut from the crystal at rev-vdW-DF2's lattice (a = 4.230 Å), and is 6.4 Å thick, with its lowest 50% of atoms held and N and Ti outermost. In rev-vdW-DF2 it had the lowest surface energy of 6 endings with the film's own formula, of 6 low-index faces that aren't polar, each in its smallest cell. In rev-vdW-DF2's tests of this slab with Cl, CO and an adatom, a finer k-mesh than the energies' moved an energy of adsorption by up to 0.03 eV (1.4%), a wider cell (where the site was the same) by 0.010 eV (0.5%), and more held layers by 0.12 eV (6.2%), where the percentages are of those energies' mean size. Its low work function can bring the program's warning of density in the vacuum, but 7.5 Å more vacuum moved the energies of NH₃, NH₂ and Br by under 0.001 eV (0.1% of their binding). Vibrations are taken on a rigid slab, so by the reduced mass the stretch of a bond to one of its N, other than H's, can be a quarter or more too low.", "method": "Plane-wave PAW DFT in our DFT code. rev-vdW-DF2 made the structures and vibrations, from starts that learned potentials proposed, and r²SCAN+rVV10, optB88-vdW and RPBE are single points on those structures. optB88-vdW is close kin to rev-vdW-DF2, so their agreement shows little, and RPBE has no dispersion, so it binds large fragments too weakly. A star marks what is adsorbed. Each fragment is alone in its cell on a clean face, where a film that grows is crowded and rough. Energies are electronic, with no zero-point energy unless they say so. The slab is Ti48N48, with its lowest 48 atoms held, in a cell of 1.07 nm² by 25 Å, with a dipole correction. Its k-mesh is 2×2 shifted for structures and 3×3 for energies, which are extrapolated from a Gaussian smearing of 0.2 eV. Each energy had a search for lower electronic states. rev-vdW-DF2's also tested for a magnet, and the other methods have spin only where it found one. Wavenumbers are with the slab held still, so by the reduced mass the stretch of a bond to one of its atoms is too low, by up to about half where that atom is much the lighter. Reactants and products are each at their lowest found, and apart, from runs that aren't among those timed here. Atoms count as bonded within 1.22 times the sum of their covalent radii plus 0.1 Å, and hollows of different stacking aren't told apart.", "search": "The learned potential PET-MAD began 36 scans and 80 guesses with the bonds half made, and refined the lowest, which it also tried at 24 other places. Another learned potential climbed from 32 copies of the lowest tops. DFT tried 2 of the lowest paths, and a lower one may exist. Moves between sites and conformers are taken to be faster than the step. One calculator jumped between all these structures, which is the likely cause of any warning on its trajectory's energy.", "known_errors": ["Against 15 barriers of small molecules on Ru, Rh, Ir and NiAl, derived from measurements (three are those of functionals that match molecular beams, one of them RPBE), the mean absolute error was 0.41 eV (46% of the mean size) in rev-vdW-DF2, 0.50 (55%) in r²SCAN+rVV10, 0.35 (39%) in optB88-vdW and 0.16 (18%) in RPBE. On average rev-vdW-DF2 put the 7 from the gas 0.56 eV (77%) too low, the 5 splittings on the surface 0.29 eV (31%) too low and the 3 recombinations 0.28 eV (22%) too high. In rev-vdW-DF2, 29 differences between them of over 0.2 eV (0.87 on average) were 58% off, and 86% had the right sign. So rev-vdW-DF2 missed our pass mark (0.2 eV and 25%, with differences under 50% off and 85% right in sign). RPBE met it. Trends between faces are barely tested. No measured case had a halogen, a precursor or a large ligand, or was on Mo or a silicide.", "In all 26 whole reactions that were checked against tabulated enthalpies (of metal halides, carbonyls and RuO₄), all four methods put the way from the gaseous precursor to the film too far uphill, by a mean 1.6 to 1.9 eV a molecule (47% to 57% of the mean size). Their spread doesn't show this error, and how it's shared among the steps is unknown.", "A random 162 steps were searched again on PET-MAD alone, about three times as hard and from another seed. In rev-vdW-DF2 its top was over 0.1 eV lower (about 14% of a typical barrier) in 24, and that much higher in 11. Only 10 of the lower ones were converged saddles that lead to the products, and those were at most 0.5 eV lower.", "As a test of the program alone, VASP made r²SCAN+rVV10 single points on the same structures for 1099 steps of smaller fragments without spin. Its barriers differed from our DFT code's by a mean 0.004 eV (0.6% of their mean size), and by at most 0.03."], "outcome": "The top is a saddle that was converged on DFT's forces, with a negative curvature along its mode. DFT relaxations from its two sides gave the structures before and after it. Those could stop at 0.05 eV/Å, so either may be a shelf and no true minimum.", "top_above_the_reactants_eV": {"rev-vdW-DF2": 0.09, "r²SCAN+rVV10": 0.13, "optB88-vdW": 0.1, "RPBE": -0.06, "range": "0.19 eV, of values near zero (0.04 eV without RPBE)"}, "rates": {"about": "By transition-state theory, at kT/h over the highest in free energy of the top and the two sides, with no tunnelling, diffusion or count of equivalent paths. Where two fragments meet, a constant is per site, and is to be multiplied by both coverages. The adsorbate's atoms vibrate harmonically on a rigid slab, with imaginary modes and those under 50 cm⁻¹ raised to that, which understates the entropy of what is loosely bound.", "°C": [200, 300, 400], "forward": {"rev-vdW-DF2_zero_point_change_to_the_top_eV": -0.01, "rev-vdW-DF2_prefactor_over_the_top_at_300_°C_per_s": "1.1e+12", "log10_rate_constant_per_s": {"rev-vdW-DF2": [11.2, 11.3, 11.4], "r²SCAN+rVV10": [10.8, 11.0, 11.1], "optB88-vdW": [11.1, 11.2, 11.4], "RPBE": [12.7, 12.6, 12.5], "range": [1.9, 1.6, 1.4], "range_without_RPBE": [0.4, 0.3, 0.3]}}}, "in_rev-vdW-DF2": {"apart": {"Ti(HBr)(NH)Br3*": "Ti to 1 N and 4 Ti; Br to 1 Ti (×3); N to 1 Ti", "Ti(NH)Br3*": "Ti to 1 N and 4 Ti; Br to 1 Ti (×3); N to 1 Ti"}, "along_the_path": {"before": {"eV_against_the_top_on_the_structures_mesh": -0.08, "parting_Ti1–Br2_Å": 3.03, "bonded": "Ti to 1 N and 4 Ti; Br to 1 Ti (×3); N to 1 Ti"}, "top": {"eV_against_the_top_on_the_structures_mesh": 0.0, "parting_Ti1–Br2_Å": 4.01, "bonded": "Ti to 1 N and 4 Ti; Br to 1 Ti (×3); N to 1 Ti"}, "after": {"eV_against_the_top_on_the_structures_mesh": -0.45, "parting_Ti1–Br2_Å": 4.65, "bonded": "Ti to 1 N and 4 Ti; Br to 1 Ti (×4); N to 1 Ti"}}, "at_the_top": {"bonds_to_the_slab_Å": {"Ti1–N(s)": [1.97], "Ti1–Ti(s)": [2.83, 3.06, 3.08, 3.15], "Br4–Ti(s)": [2.66], "Br5–Ti(s)": [2.67], "Br6–Ti(s)": [2.7], "N7–Ti(s)": [1.99]}, "own_bonds_Å": {"Br2–H3": 1.45, "Ti1–Br4": 2.66, "Ti1–Br5": 2.55, "Ti1–Br6": 2.59, "Ti1–N7": 1.84, "N7–H8": 1.02}, "bader_charge_e": -1.03, "bader_charges_e": {"Ti1": 1.73, "Br2": -0.17, "H3": 0.14, "Br4": -0.64, "Br5": -0.6, "Br6": -0.61, "N7": -1.26, "H8": 0.37}, "work_function_eV": {"clean": 3.17, "with_it": 4.62}, "d_band_centre_of_the_bonded_atoms_when_clean_eV": 0.79, "largest_move_of_a_slab_atom_Å": 0.26, "wavenumbers_cm-1": "13i 24 41 50 64 78 102 104 116 117 129 150 204 208 246 263 277 327 446 487 612 686 2355 3396", "structure_Å": "Ti1 0.00 0.00 2.08; Br2 1.84 -0.46 5.61; H3 1.51 -1.44 4.60; Br4 -2.54 -0.52 2.65; Br5 -0.59 2.42 2.63; Br6 0.37 -2.50 2.65; N7 1.81 0.35 2.08; H8 2.51 0.52 2.81; Ti(s) -2.31 -0.47 -0.01; Ti(s) -0.59 2.12 -0.03; Ti(s) 1.98 0.39 0.10; Ti(s) 0.27 -2.21 -0.04; N(s) -0.15 -0.04 0.12"}}, "notes": ["HBr* has no energy, as it relaxed to Br* + H*.", "In RPBE the top lies below the reactants or the products, so the barrier is only the rise to the higher of those."], "doubts": ["Some of these results are doubtful; see the notes after them."], "notes_on_the_results": {"doubts": ["No minimum was found for HBr on this face, so the barrier leaves out the products. With HBr as a gas they lie 0.27 eV above the reactants in rev-vdW-DF2, and 0.18 eV above this top, so freeing it takes at least that much more."]}, "run_times": ["a search for a fragment's poses with the learned potential PET-MAD (104 atoms): 1,154 s on 16 vCPUs (Intel Xeon).", "a search for a step's saddles with the learned potential PET-MAD (104 atoms): 3,479 s on 16 vCPUs (AMD EPYC).", "rev-vdW-DF2 search for a saddle and its ends in our DFT code, with the learned potential PET-MAD choosing the steps (104 atoms): 1,567 s on 16 vCPUs (AMD EPYC).", "rev-vdW-DF2 relaxation of a slab in our DFT code (96 atoms): 72 s on 16 vCPUs (Intel Xeon).", "rev-vdW-DF2 single point on a slab in our DFT code, with a search for lower electronic states, 3 runs (96 to 104 atoms): 53 to 790 s each on 16 vCPUs (AMD EPYC, Intel Xeon).", "r²SCAN+rVV10 single point on a slab in our DFT code, with a search for lower electronic states, 2 runs (96 to 104 atoms): 141 to 338 s each on 16 vCPUs (AMD EPYC, Intel Xeon).", "optB88-vdW single point on a slab in our DFT code, with a search for lower electronic states, 2 runs (96 to 104 atoms): 53 to 149 s each on 16 vCPUs (AMD EPYC, Intel Xeon).", "RPBE single point on a slab in our DFT code, with a search for lower electronic states, 2 runs (96 to 104 atoms): 41 to 125 s each on 16 vCPUs (AMD EPYC, Intel Xeon).", "searches for saddles and their ends with a learned potential, and not DFT (104 atoms): 50 s on one shared H100.", "rev-vdW-DF2 force constants of an adsorbate by finite differences in our DFT code, 2 runs (104 atoms): 349 to 433 s each on 16 vCPUs (AMD EPYC, Intel Xeon)."]}